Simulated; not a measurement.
{"material": "bilayer Mo₆AgTe₆", "family": "van der Waals bilayers", "design": {"layer": "Mo6AgTe6"}, "joint": "bilayer Mo₆AgTe₆", "method": "Two layers in vacuum, at 0 K, with their atoms and lattice relaxed in r²SCAN+rVV10 (PAW, 500 eV, and 700 eV for the lattice). They are also pressed up to 1.2 Å closer and relaxed again, and the lower minimum is kept. Stiffnesses are those between the layers' centres of mass, with each plane of atoms free to move as a whole, and that for shear is the mean of two directions. The parted layers keep the joint's lattice. Where a crystal has two unlike gaps that alternate, only one is calculated. Band gaps are found on a k-mesh, where any spin–orbit shift is r²SCAN's, and any shift to HSE06 is interpolated from a mesh that may be coarser. Energies and forces have no spin–orbit coupling or dipole correction. No other stacking, magnetic order or charge-density wave is sought.", "check_against_measurements": {"summary": "Against the shear modes of few-layer graphene, hBN and 18 stacks of chalcogenides, measured by Raman scattering or pump and probe, the mean shear stiffness was 38% off in a change between two of them, and it met the check's bar only without Bi₂Te₃ (Zhao et al., 2014), which had been set aside beforehand. It was too low in every case, and by 26 to 62% in the tellurides, among them MnBi₂Te₄ (Bartram et al., 2022), the only magnet or ternary, and one crystal's softer direction was threefold off (Froehlicher et al., 2017). Against breathing modes the normal stiffness was too low in 17 of 20 crystals, and most of its error is from Bi₂Te₃ and MnBi₂Te₄, whose measurements others contradict. The gap was 0.15 Å wider on average than 26 bulk crystals' (Crystallography Open Database), or 0.08 Å without the four whose outermost atoms are pnictogens. The work of separation missed its bar, and at 0.19 J/m² off in a change did no better than predicting none.", "properties": {"shear stiffness": {"bar": "met", "least_change_taken_as_resolved": "40%"}, "normal stiffness": {"bar": "missed, with an error in a change of 76% on all 20 crystals, against a bar of 28%, and 104% for predicting no change", "least_change_taken_as_resolved": "80%"}, "gap between the layers": {"bar": "missed, with an error in a change of 0.33 Å, against a bar of 0.15, and 0.64 for predicting no change", "least_change_taken_as_resolved": "0.35 Å"}}, "failed": {"work of separation": "an error in a change of 0.19 J/m², against a bar of 0.10 and 0.19 for predicting no change"}}, "start": "The layers began as they lie in a measured crystal, of space group 12 (the Crystallography Open Database's entry 1509467; Gougeon et al., Journal of Solid State Chemistry, 1987). Their gap began at 1.31 Å. Once relaxed, they were pressed 1.2 Å closer and relaxed again, which led to the same energy, within 0.002 J/m².", "spins": "The calculation has no spin polarisation.", "k_mesh": [12, 6], "values": {"normal_stiffness_GPa_per_nm": 43.5, "breathing_mode_per_cm": 20.4, "breathing_mode_share_of_rigid_motion": 0.97, "shear_stiffness_GPa_per_nm": 18.5, "shear_modes_per_cm": [10.3, 15.5], "gap_between_outermost_nuclei_angstrom": 1.443, "nearest_atoms": "Te–Te", "nearest_distance_angstrom": 3.6, "work_of_separation_J_per_m2": 0.344, "rigid_pull_angstrom_and_J_per_m2": [[-0.3545, 0.0408], [-0.1745, 0.0085], [0.0055, 0.0], [0.1855, 0.0071], [0.3655, 0.0237], [0.5455, 0.0457], [0.7255, 0.0703], [0.9055, 0.0954], [1.0855, 0.1198]], "one_layer_as_it_lies_in_the_joint": {"method": "r²SCAN+rVV10 without spin–orbit coupling", "band_gap_eV": 0}, "bilayer": {"method": "r²SCAN+rVV10 without spin–orbit coupling", "band_gap_eV": 0}}, "structure_before_relaxing": {"lattice_angstrom": [[4.585, 0.0, 0.0], [-2.2925, 9.1018, 0.0], [0.0, 0.0, 29.16]], "symbols": ["Ag", "Mo", "Te", "Te", "Te", "Te", "Mo", "Mo", "Mo", "Te", "Mo", "Mo", "Te", "Ag", "Mo", "Te", "Te", "Te", "Te", "Mo", "Mo", "Mo", "Te", "Mo", "Mo", "Te"], "positions_angstrom": [[0.0, 0.0, 10.744], [0.0, 3.124, 10.179], [0.0, 2.014, 12.804], [2.292, 7.088, 8.684], [0.0, 7.523, 12.074], [2.292, 1.579, 9.413], [2.292, 5.978, 11.309], [2.292, 3.326, 11.672], [0.0, 5.776, 9.815], [0.0, 4.122, 7.564], [2.292, 4.344, 9.21], [0.0, 4.758, 12.278], [2.292, 4.98, 13.923], [2.292, 4.155, 18.416], [2.292, 7.278, 17.851], [2.292, 6.169, 20.476], [2.292, 2.141, 16.356], [0.0, 2.576, 19.747], [0.0, 5.733, 17.086], [2.292, 1.031, 18.981], [0.0, 7.481, 19.345], [0.0, 0.829, 17.488], [2.292, 8.276, 15.237], [0.0, 8.498, 16.882], [2.292, 8.913, 19.95], [2.292, 0.033, 21.596]], "layer": [0, 0, 0, 0, 0, 0, 0, 0, 0, 0, 0, 0, 0, 1, 1, 1, 1, 1, 1, 1, 1, 1, 1, 1, 1, 1]}, "structure": {"lattice_angstrom": [[4.5714, 0.0, 0.0], [-2.2856, 9.1088, 0.0], [0.0, 0.0, 29.16]], "symbols": ["Ag", "Mo", "Te", "Te", "Te", "Te", "Mo", "Mo", "Mo", "Te", "Mo", "Mo", "Te", "Ag", "Mo", "Te", "Te", "Te", "Te", "Mo", "Mo", "Mo", "Te", "Mo", "Mo", "Te"], "positions_angstrom": [[0.0, 0.023, 10.681], [0.0, 3.169, 10.085], [0.0, 2.017, 12.717], [2.286, 7.15, 8.618], [0.0, 7.553, 12.008], [2.286, 1.595, 9.316], [2.286, 5.986, 11.226], [2.286, 3.359, 11.572], [0.0, 5.789, 9.738], [0.0, 4.165, 7.462], [2.286, 4.383, 9.145], [0.0, 4.772, 12.175], [2.286, 4.987, 13.856], [2.286, 4.135, 18.474], [2.286, 7.281, 17.929], [2.286, 6.116, 20.536], [2.286, 2.141, 16.438], [0.0, 2.562, 19.839], [0.0, 5.714, 17.147], [2.286, 0.989, 19.069], [0.0, 7.477, 19.416], [0.0, 0.799, 17.582], [2.286, 8.28, 15.299], [0.0, 8.494, 16.979], [2.286, 8.884, 20.01], [2.286, -0.007, 21.692]], "layer": [0, 0, 0, 0, 0, 0, 0, 0, 0, 0, 0, 0, 0, 1, 1, 1, 1, 1, 1, 1, 1, 1, 1, 1, 1, 1]}, "run_times": ["r²SCAN+rVV10 relaxation of the lattice in the DFT code, 2 runs (26 atoms): 1,619 to 2,356 s each on 16 vCPUs (AMD EPYC, Intel Xeon).", "r²SCAN+rVV10 relaxation, 3 runs (13 to 26 atoms): 49 to 351 s each on 16 vCPUs (AMD EPYC).", "r²SCAN+rVV10 single points, 27 runs (26 atoms): 183 to 1,850 s each on 16 vCPUs (AMD EPYC, Intel Xeon).", "r²SCAN+rVV10 band edges, 2 runs (13 to 26 atoms): 38 to 306 s each on 16 vCPUs (AMD EPYC, Intel Xeon)."]}